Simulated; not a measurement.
{"formula": "La6IrAg5", "space_group": "Cmmm", "property": "Mössbauer parameters", "of": {"nucleus": "193Ir"}, "method": {"name": "r²SCAN", "program": "dft", "known_error": "These runs use's own PAW data, which differ from the ground state's."}, "notes": ["Spin–orbit coupling is left out, which can move the gradients at and beside Ir. In our tests it moved some heavy elements' by next to nothing, and Bi's in Bi₂Se₃ by over half.", "Where the asymmetry is near 1, the signs and Vzz's axis say little."], "values": {"sites": {"Ir": {"isomer_shift_mm_per_s": 2.36, "quadrupole_splitting_mm_per_s": -0.93, "Vzz_1e21_V_per_m2": -5.38, "asymmetry": 0.88, "Vzz_axis": "along a"}}}, "structure": {"cell": {"a": 5.283, "b": 16.036, "c": 7.596}, "sites": [["La", "4k", 0, 0, 0.2293], ["La", "8n", 0, 0.3461, 0.2407], ["Ir", "2b", 0.5, 0, 0], ["Ag", "2c", 0.5, 0, 0.5], ["Ag", "4i", 0, 0.1853, 0], ["Ag", "4j", 0, 0.1712, 0.5]], "relaxed_in": "r²SCAN", "starting_structure": "a calculated one from the Alexandria database"}, "ground_state": {"method": "r²SCAN", "program": "dft", "energy_above_hull_meV_per_atom": 24, "magnetic_order": "none"}, "notes_on_the_results": {"notes": ["The parameters are for atoms at rest. Velocities are for the γ ray of 73 keV. The splitting has the sign of eQVzz, for the ground level's tabulated quadrupole moment Q of +751 mb (Stone, IAEA, INDC(NDS)-0833, 2021).", "By Löwdin's projections in the DFT code, Ir's d orbitals hold 8.06 electrons, and dxy + dx²−y² − (dxz + dyz)/2 − dz² is −0.01, with z along the axis of Vzz. These counts move charge from anions to cations, so they compare only between sites with like neighbours, and to about 0.03 electron. A positive imbalance makes Vzz more positive, but uneven p orbitals, which aren't counted, often outweigh it.", "The isomer shift is against Ir metal, from the density at the nucleus by a straight line that is fitted to the measured shifts of 7 sites. So few sites make the known error itself unsure, and five of them are complex ions, which we calculated in salts of our own choice."]}, "run_times": {"this_property": ["r²SCAN single point with electric field gradients (12 atoms, 576 k-points): 3.1 min on 4 vCPUs (Intel Xeon).", "r²SCAN single point with electric field gradients on a coarser k-mesh as a check (12 atoms, 320 k-points): 53 s on 4 vCPUs (Intel Xeon).", "r²SCAN single point (12 atoms, 320 k-points): 22 s on 16 vCPUs (AMD EPYC).", "Together these used 22 vCPU-minutes."]}}